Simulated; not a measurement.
{"formula": "Ag2MgSiTe4", "space_group": "I-42m", "property": "point defect", "of": {"defect": "Mg on Si's site"}, "method": {"name": "r²SCAN+rVV10 supercell at one k-point, searched from several starting structures in PBEsol, corrected for its size, and set against HSE06's band edges", "program": "VASP 6.6.1, with our DFT code for the band edges and the permittivity, and pydefect 0.10.1 for the correction"}, "notes": ["Charges from +2 to −2 were calculated, in a supercell of 48 atoms whose images lie 11.7 Å apart. There, at one mean-value k-point, away from Γ, VASP relaxed 16 defect structures with PBEsol, and then, with r²SCAN+rVV10, the best at each charge that the defect held. A relaxation stops, often at its first step in the second functional, once it is predicted to gain under 4 meV more in the first or 8 meV in the second, and that gain is counted. One that runs out of steps may have up to 50 meV left. The size correction (after Kumagai and Oba) uses a static permittivity of 9.8 to 9.9 by axis.", "The remaining notes are on the crystal's structure and ground state.", "r²SCAN+rVV10 puts Cu's and Ag's filled d levels too high, so such a compound's gap is typically 0.6 to 1.1 eV too narrow, and can close.", "With spin–orbit coupling a gap in r²SCAN+rVV10 is usually too narrow, so it needn't be nearer the real one than the gap without."], "caution": "Some of these results are doubtful; see the notes after them.", "structure": {"cell": {"a": 6.27, "c": 12.535}, "sites": [["Ag", "4d", 0, 0.5, 0.25], ["Mg", "2a", 0, 0, 0], ["Si", "2b", 0, 0, 0.5], ["Te", "8i", 0.2297, 0.2297, 0.3799]], "relaxed_in": "r²SCAN+rVV10", "starting_structure": "a calculated one, made by putting other elements into a structure from the Materials Project or the Crystallography Open Database and relaxing it with the learned potential PET-OMat"}, "values": {"host_band_gap_eV": 1.42, "stable_charges": [0, -1, -2], "transition_levels": [{"charges": "0/-1", "above_valence_band_eV": 0.18, "below_conduction_band_eV": 1.24, "kind": "probably a shallow acceptor"}, {"charges": "-1/-2", "above_valence_band_eV": 0.51, "below_conduction_band_eV": 0.91}], "formation_energy_with_fermi_level_at_valence_band_top_eV": {"0": 1.66, "-1": 1.84, "-2": 2.35}, "formation_energy_with_fermi_level_in_mid_gap_eV": 0.93, "growth_for_these_energies": {"favours_the_defect": "most", "chemical_potentials_from_elements_at_0_K_eV": {"Mg": -1.97, "Si": -0.11}, "in_equilibrium_with": ["the phases into which the crystal would decompose, in its place", "solid MgTe from the Materials Project", "solid MgTe₂ from the Materials Project", "solid Si₂Te₃ from our own calculations"]}, "unpaired_electrons": {"0": null, "-1": 1, "-2": 0}}, "ground_state": {"method": "r²SCAN+rVV10", "program": "our DFT code", "energy_above_hull_meV_per_atom": 30, "magnetic_order": "none"}, "notes_on_the_results": {"notes": ["Aligned by the mean electrostatic potential, HSE06's valence-band top lies 0.31 eV below r²SCAN+rVV10's, and its conduction-band bottom 0.14 eV above r²SCAN+rVV10's, whose gap is 0.97 eV with the supercell's settings. These values leave out spin–orbit coupling, which narrows the ground state's gap by 0.18 eV. Unless it is said below, a deep level stays put while those edges move, so its depth changes by that edge's shift.", "At a charge of 0 and −1 the hole has a wide orbital made of the band's own states, so that hole's energy is counted from the valence-band top, and moves with it from r²SCAN to HSE06.", "At a charge of −2, it has 4 Te at 2.73 Å, where Si had 4 Te at 2.53 Å. At a charge of −1, with one unpaired electron and 31% of the atoms' spin on four Te, it has 4 Te at 2.74 Å, where Si had 4 Te at 2.53 Å. At a charge of 0, it has 4 Te at 2.73 to 2.76 Å, where Si had 4 Te at 2.53 Å.", "These energies put the crystal 30 meV per atom above its competing phases of other formulas, which is within the functional's error, so it is taken as level with them, which narrows the chemical potentials' range or fixes them.", "The following capture's numbers are only for information, and aren't settled, since a carrier has a wide orbital, which so small a cell confines. At a charge of −1 the defect can capture an electron from the conduction-band bottom, which frees 0.91 eV. The atoms then move, by 1.2 amu^½ Å in mass-weighted distance, and give 0.05 eV to phonons, so the emission peaks at 0.86 eV. Of that relaxation, 0.04 eV is the correction for the cell's size, mostly for the ions' polarisation beyond it. The motion and its forces are only those within the cell. They relax too little within the cell for the phonons' energy to be told from noise, but by a classical estimate the band is 0.12 eV wide at half its height at 300 K. As it came, that energy is 24 meV, for a Huang–Rhys factor of 2.1, which is only for information. The two states' parabolas cross 3.6 eV up, which is the classical barrier to capture without light. Any error in HSE06's gap passes into these energies.", "The spin isn't settled, since with two unpaired electrons the charge of 0 lies only about 0.04 eV higher than with none.", "With the Fermi level at the valence-band top, the formation energy is 2.21 eV at a charge of +2 and 1.79 eV at +1. By these runs those charges are never stable, and in a larger cell the defect may not keep them.", "With the Fermi level less than 0.25 eV below the conduction-band bottom its energy is below zero, so it would form until it had pushed the Fermi level back.", "The level (0/−1) is probably shallow, since nearly all of its depth is the correction for the cell's size. Each charge's spin was chosen at a k-point that splits degenerate levels, and in PBEsol unless another came close there, so a higher one may be the true one. This Mg has no valence electron left to give once the defect's charge is −2, so at 0 the further holes are on the host's atoms. Only the nearest neighbours are listed, so longer bonds may be left out."], "on_the_method": {"known_error": "This sort of defect wasn't checked systematically, but donors' levels deeper than 0.1 eV were 0.4 eV from measured ones on average, and anion vacancies' 0.6 eV; formation energies were 0.5 eV off for Schottky and Frenkel pairs, nearly all in halides, and a like calculation of neutral oxygen vacancies was 0.8 eV off."}}, "run_times": {"this_property": ["Our DFT code, r²SCAN single point, 2 runs (8 atoms): 10 s (36 k-points) and 12 s (147 k-points) on 4 vCPUs (AMD EPYC).", "Our DFT code, r²SCAN single point with band energies, 2 runs (8 atoms, 36 k-points): 12 s (bands at 17 k-points) and 16 s (bands at 39 k-points) on 4 vCPUs (AMD EPYC).", "Our DFT code, HSE06 single point with band energies (8 atoms, 75 k-points, bands at 3 k-points): 78 s on 16 vCPUs (AMD EPYC).", "Our DFT code, r²SCAN single point with band energies (8 atoms, 75 k-points, bands at 4 k-points): 12 s on 4 vCPUs (Intel Xeon Platinum 8488C).", "Our DFT code, r²SCAN DFPT Γ-point phonons, permittivity and Born charges with their ground state (8 atoms, 5×5×5 k-mesh, 7×7×7 k-mesh for the density and further k-points of its own for the field's response): 4.6 min on 4 vCPUs (Intel Xeon 6975P-C).", "pydefect, finite-size charge corrections, 20 runs: 2 to 3 s each on 4 vCPUs, summing to 47 s.", "Its runs, timed or not, include those on the perfect crystal, and any on an element, but not those behind its hull of competing phases."]}}